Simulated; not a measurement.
{"formula": "SrO", "space_group": "Fm-3m", "property": "the elastic constants, and the bulk, shear and Young's moduli, in HSE06", "method": {"name": "small strains in HSE06, starting from the crystal as relaxed in HSE06", "program": "dft", "run_in": "HSE06", "as_run": ["The DFT code strained the relaxed crystal in HSE06. Its stresses are corrected for a coarse k-mesh by runs of r²SCAN."], "in_general": "The crystal is relaxed in HSE06, with D3 dispersion if its ground state is in HSE06+D3 or has layers, chains or molecules, and strained slightly along each independent direction, in its magnetic order. Each cell's atoms are relaxed on a coarse k-mesh, and r²SCAN's change of stress on a fine one corrects for that, except in magnetic, correlated or nearly gapless insulators. The moduli are Hill's means at 0 K. The DFT code relaxes the crystal and each strained cell's atoms, and gives the stresses. Our own scripts combine them and fit the constants."}, "notes": ["The DFT code strained the relaxed crystal in HSE06. Its stresses are corrected for a coarse k-mesh by runs of r²SCAN."], "values": {"bulk_modulus_in_HSE06_in_GPa": 93, "shear_modulus_in_HSE06_in_GPa": 59, "Young's_modulus_in_HSE06_in_GPa": 147}, "structure": {"cell": {"a": 5.154}, "sites": [["Sr", "4a", 0, 0, 0], ["O", "4b", 0.5, 0.5, 0.5]], "relaxed_in": "HSE06", "starting_structure": "a measured one from the Crystallography Open Database"}, "notes_on_the_results": {"notes": ["Elastic constants in GPa (atoms relaxed under strains of about 1%): C₁₁ = 176, C₁₂ = 51.3, C₄₄ = 57.5.", "A polycrystal, by Hill's mean: bulk modulus 92.7 GPa, shear modulus 59.3 GPa, Young's modulus 147 GPa, Poisson's ratio 0.24.", "Held at the hybrid's lattice and not its own, and with its atoms relaxed, r²SCAN gives a bulk modulus of 95.3 GPa and a shear modulus of 60.4 GPa."]}, "run_times": {"this_calculation": ["r²SCAN relaxation in a fixed cell for the elastic constants, 3 runs (2 atoms, 8×8×8 k-mesh, 1 step): 1 to 3 s each on 4 vCPUs (Intel Xeon), summing to 7 s.", "HSE06 relaxation in a fixed cell for the elastic constants, 2 runs (2 atoms, 5×5×5 k-mesh, 1 step): 3 to 8 s each on 16 vCPUs (Intel Xeon).", "r²SCAN single point for the elastic constants, 4 runs (2 atoms): from 1 s (5×5×5 k-mesh) to 2 s (8×8×8 k-mesh) on 4 vCPUs (Intel Xeon), summing to 7 s.", "Together these used 3.9 vCPU-minutes."]}}